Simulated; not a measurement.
{"formula": "ZnC4N2H4I2", "space_group": "P2_1/m", "property": "infrared spectrum", "method": {"name": "r²SCAN+rVV10, from the harmonic vibrations at Γ and the Born charges, with the response to a field in r²SCAN", "program": "dft", "known_error": "In our tests of r²SCAN on 200 measured infrared and Raman lines of 41 crystals, half of the frequencies were within 1.6% and nine in ten within 7%, soft ones worst, but no intensity was compared with a measurement."}, "notes": ["By symmetry, the optical modes are 21Ag + 18Bg, seen in Raman spectra alone; and 17Au + 19Bu, seen in infrared spectra alone.", "Only a few kinds of bond are examined in naming a mode's motion, so it may also stretch others.", "The lines are at their harmonic, transverse frequencies. Stability away from Γ wasn't calculated. Intensities are areas, averaged over directions and for a mole of the formula as it's written. A relative one has the largest as 100, and is null where symmetry forbids the line. Brackets give the direction of the field that is absorbed. Only the main shares of the kinetic energy are given.", "Harmonic stretches of bonds to H lie several per cent above the real ones.", "The values leave out spin–orbit coupling.", "The remaining notes are on the crystal's structure and ground state.", "The gap in r²SCAN+rVV10 is typically 20 to 30% too narrow, by our tests.", "With spin–orbit coupling a gap in r²SCAN+rVV10 is usually too narrow, so it needn't be nearer the real one than the gap without."], "structure": {"cell": {"a": 6.286, "b": 9.762, "c": 7.397, "beta": 110.07}, "sites": [["Zn", "2e", 0.1392, 0.25, 0.0526], ["C", "4f", 0.3063, 0.029, 0.8572], ["C", "4f", 0.4577, 0.566, 0.8325], ["N", "4f", 0.3498, 0.0947, 0.0244], ["H", "4f", 0.1493, 0.0528, 0.7424], ["H", "4f", 0.4248, 0.618, 0.696], ["I", "2e", 0.1324, 0.25, 0.3921], ["I", "2e", 0.7722, 0.25, 0.7707]], "relaxed_in": "r²SCAN+rVV10", "starting_structure": "a measured one from the Crystallography Open Database"}, "values": {"infrared_active_lines": 36, "strongest_line_cm-1": 1447, "its_intensity_km_per_mol": 241, "total_intensity_km_per_mol": 1140, "highest_polar_longitudinal_frequency_cm-1": 3184, "lines": [{"frequency_cm-1": 26, "symmetry": "Ag", "relative_intensity": null, "raman_active": true, "kinetic_energy": "I 81%"}, {"frequency_cm-1": 39, "symmetry": "Au (∥ b)", "relative_intensity": 0, "raman_active": false, "kinetic_energy": "I 95%"}, {"frequency_cm-1": 40, "symmetry": "Bg", "relative_intensity": null, "raman_active": true, "kinetic_energy": "I 99%"}, {"frequency_cm-1": 48, "symmetry": "Bg", "relative_intensity": null, "raman_active": true, "kinetic_energy": "I 97%"}, {"frequency_cm-1": 50, "symmetry": "Ag", "relative_intensity": null, "raman_active": true, "kinetic_energy": "I 96%"}, {"frequency_cm-1": 54, "symmetry": "Bu (⊥ b)", "relative_intensity": 3, "raman_active": false, "kinetic_energy": "I 88%"}, {"frequency_cm-1": 63, "symmetry": "Ag", "relative_intensity": null, "raman_active": true, "kinetic_energy": "I 87%"}, {"frequency_cm-1": 73, "symmetry": "Bu (⊥ b)", "relative_intensity": 5, "raman_active": false, "kinetic_energy": "I 71%, Zn 19%"}, {"frequency_cm-1": 75, "symmetry": "Au (∥ b)", "relative_intensity": 9, "raman_active": false, "kinetic_energy": "I 36%, Zn 33%, C 19%"}, {"frequency_cm-1": 96, "symmetry": "Au (∥ b)", "relative_intensity": 0, "raman_active": false, "kinetic_energy": "C 56%, N 24%", "motion": "shifts C₄H₄N₂ groups"}, {"frequency_cm-1": 98, "symmetry": "Bg", "relative_intensity": null, "raman_active": true, "kinetic_energy": "C 72%, H 20%", "motion": "turns C₄H₄N₂ groups"}, {"frequency_cm-1": 103, "symmetry": "Ag", "relative_intensity": null, "raman_active": true, "kinetic_energy": "I 66%, Zn 24%"}, {"frequency_cm-1": 108, "symmetry": "Au (∥ b)", "relative_intensity": 0, "raman_active": false, "kinetic_energy": "C 55%, N 31%", "motion": "shifts C₄H₄N₂ groups"}, {"frequency_cm-1": 123, "symmetry": "Ag", "relative_intensity": null, "raman_active": true, "kinetic_energy": "C 70%, H 19%", "motion": "turns C₄H₄N₂ groups"}, {"frequency_cm-1": 127, "symmetry": "Bu (⊥ b)", "relative_intensity": 2, "raman_active": false, "kinetic_energy": "C 55%, N 21%, I 16%", "motion": "shifts C₄H₄N₂ groups"}, {"frequency_cm-1": 133, "symmetry": "Bg", "relative_intensity": null, "raman_active": true, "kinetic_energy": "Zn 64%, N 19%"}, {"frequency_cm-1": 135, "symmetry": "Bu (⊥ b)", "relative_intensity": 2, "raman_active": false, "kinetic_energy": "C 47%, I 25%, N 23%", "motion": "shifts C₄H₄N₂ groups"}, {"frequency_cm-1": 171, "symmetry": "Bu (⊥ b)", "relative_intensity": 6, "raman_active": false, "kinetic_energy": "I 51%, Zn 27%"}, {"frequency_cm-1": 185, "symmetry": "Bg", "relative_intensity": null, "raman_active": true, "kinetic_energy": "N 42%, Zn 31%, C 21%", "motion": "turns C₄H₄N₂ groups"}, {"frequency_cm-1": 194, "symmetry": "Ag", "relative_intensity": null, "raman_active": true, "kinetic_energy": "Zn 60%, I 29%"}, {"frequency_cm-1": 201, "symmetry": "Ag", "relative_intensity": null, "raman_active": true, "kinetic_energy": "Zn 32%, I 28%, C 21%"}, {"frequency_cm-1": 205, "symmetry": "Bg", "relative_intensity": null, "raman_active": true, "kinetic_energy": "C 51%, N 33%", "motion": "turns C₄H₄N₂ groups"}, {"frequency_cm-1": 229, "symmetry": "Ag", "relative_intensity": null, "raman_active": true, "kinetic_energy": "N 58%, C 30%", "motion": "turns C₄H₄N₂ groups"}, {"frequency_cm-1": 230, "symmetry": "Bu (⊥ b)", "relative_intensity": 33, "raman_active": false, "kinetic_energy": "Zn 78%, I 21%"}, {"frequency_cm-1": 243, "symmetry": "Au (∥ b)", "relative_intensity": 10, "raman_active": false, "kinetic_energy": "C 44%, Zn 31%, N 20%", "motion": "shifts C₄H₄N₂ groups"}, {"frequency_cm-1": 252, "symmetry": "Ag", "relative_intensity": null, "raman_active": true, "kinetic_energy": "Zn 49%, C 24%, N 16%"}, {"frequency_cm-1": 262, "symmetry": "Bu (⊥ b)", "relative_intensity": 22, "raman_active": false, "kinetic_energy": "C 42%, Zn 35%, N 19%", "motion": "shifts C₄H₄N₂ groups"}, {"frequency_cm-1": 352, "symmetry": "Au (∥ b)", "relative_intensity": 0, "raman_active": false, "kinetic_energy": "C 64%, H 36%", "motion": "bends C₄H₄N₂ groups"}, {"frequency_cm-1": 366, "symmetry": "Bu (⊥ b)", "relative_intensity": 0, "raman_active": false, "kinetic_energy": "C 66%, H 34%", "motion": "bends C₄H₄N₂ groups"}, {"frequency_cm-1": 441, "symmetry": "Au (∥ b)", "relative_intensity": 30, "raman_active": false, "kinetic_energy": "N 69%, C 22%", "motion": "bends C₄H₄N₂ groups"}, {"frequency_cm-1": 471, "symmetry": "Bu (⊥ b)", "relative_intensity": 41, "raman_active": false, "kinetic_energy": "N 73%, C 18%", "motion": "bends C₄H₄N₂ groups"}, {"frequency_cm-1": 675, "symmetry": "Bg", "relative_intensity": null, "raman_active": true, "kinetic_energy": "N 58%, C 36%", "motion": "bends C₄H₄N₂ groups"}, {"frequency_cm-1": 679, "symmetry": "Ag", "relative_intensity": null, "raman_active": true, "kinetic_energy": "N 57%, C 37%", "motion": "bends C₄H₄N₂ groups"}, {"frequency_cm-1": 706, "symmetry": "Bg", "relative_intensity": null, "raman_active": true, "kinetic_energy": "C 85%", "motion": "bends C₄H₄N₂ groups"}, {"frequency_cm-1": 709, "symmetry": "Ag", "relative_intensity": null, "raman_active": true, "kinetic_energy": "C 85%", "motion": "bends C₄H₄N₂ groups"}, {"frequency_cm-1": 756, "symmetry": "Bg", "relative_intensity": null, "raman_active": true, "kinetic_energy": "C 45%, N 37%, H 18%", "motion": "bends C₄H₄N₂ groups"}, {"frequency_cm-1": 764, "symmetry": "Ag", "relative_intensity": null, "raman_active": true, "kinetic_energy": "C 45%, N 39%, H 16%", "motion": "bends C₄H₄N₂ groups"}, {"frequency_cm-1": 814, "symmetry": "Au (∥ b)", "relative_intensity": 11, "raman_active": false, "kinetic_energy": "H 85%", "motion": "bends C₄H₄N₂ groups"}, {"frequency_cm-1": 830, "symmetry": "Bu (⊥ b)", "relative_intensity": 16, "raman_active": false, "kinetic_energy": "H 85%", "motion": "bends C₄H₄N₂ groups"}, {"frequency_cm-1": 918, "symmetry": "Bg", "relative_intensity": null, "raman_active": true, "kinetic_energy": "H 78%, C 22%", "motion": "bends C₄H₄N₂ groups"}, {"frequency_cm-1": 925, "symmetry": "Ag", "relative_intensity": null, "raman_active": true, "kinetic_energy": "H 79%, C 21%", "motion": "bends C₄H₄N₂ groups"}, {"frequency_cm-1": 986, "symmetry": "Bg", "relative_intensity": null, "raman_active": true, "kinetic_energy": "H 74%, C 25%", "motion": "bends C₄H₄N₂ groups"}, {"frequency_cm-1": 993, "symmetry": "Au (∥ b)", "relative_intensity": 1, "raman_active": false, "kinetic_energy": "H 64%, C 36%", "motion": "bends C₄H₄N₂ groups"}, {"frequency_cm-1": 994, "symmetry": "Ag", "relative_intensity": null, "raman_active": true, "kinetic_energy": "H 76%, C 24%", "motion": "bends C₄H₄N₂ groups"}, {"frequency_cm-1": 1001, "symmetry": "Bu (⊥ b)", "relative_intensity": 1, "raman_active": false, "kinetic_energy": "H 65%, C 34%", "motion": "bends C₄H₄N₂ groups"}, {"frequency_cm-1": 1053, "symmetry": "Bg", "relative_intensity": null, "raman_active": true, "kinetic_energy": "C 60%, N 31%", "motion": "stretches C–C"}, {"frequency_cm-1": 1058, "symmetry": "Ag", "relative_intensity": null, "raman_active": true, "kinetic_energy": "C 60%, N 31%", "motion": "stretches C–C"}, {"frequency_cm-1": 1075, "symmetry": "Au (∥ b)", "relative_intensity": 28, "raman_active": false, "kinetic_energy": "N 55%, C 34%", "motion": "bends C₄H₄N₂ groups"}, {"frequency_cm-1": 1081, "symmetry": "Bu (⊥ b)", "relative_intensity": 29, "raman_active": false, "kinetic_energy": "N 53%, C 36%", "motion": "bends C₄H₄N₂ groups"}, {"frequency_cm-1": 1112, "symmetry": "Au (∥ b)", "relative_intensity": 0, "raman_active": false, "kinetic_energy": "H 56%, C 34%"}, {"frequency_cm-1": 1119, "symmetry": "Bu (⊥ b)", "relative_intensity": 10, "raman_active": false, "kinetic_energy": "H 56%, C 34%"}, {"frequency_cm-1": 1143, "symmetry": "Au (∥ b)", "relative_intensity": 14, "raman_active": false, "kinetic_energy": "C 52%, H 44%", "motion": "bends C₄H₄N₂ groups"}, {"frequency_cm-1": 1147, "symmetry": "Bu (⊥ b)", "relative_intensity": 27, "raman_active": false, "kinetic_energy": "C 49%, H 46%", "motion": "bends C₄H₄N₂ groups"}, {"frequency_cm-1": 1246, "symmetry": "Bg", "relative_intensity": null, "raman_active": true, "kinetic_energy": "H 82%, C 18%", "motion": "bends C₄H₄N₂ groups"}, {"frequency_cm-1": 1250, "symmetry": "Ag", "relative_intensity": null, "raman_active": true, "kinetic_energy": "H 82%, C 18%", "motion": "bends C₄H₄N₂ groups"}, {"frequency_cm-1": 1266, "symmetry": "Au (∥ b)", "relative_intensity": 1, "raman_active": false, "kinetic_energy": "C 58%, N 42%", "motion": "stretches C–N antisymmetrically"}, {"frequency_cm-1": 1269, "symmetry": "Bu (⊥ b)", "relative_intensity": 25, "raman_active": false, "kinetic_energy": "C 58%, N 42%", "motion": "stretches C–N antisymmetrically"}, {"frequency_cm-1": 1365, "symmetry": "Bg", "relative_intensity": null, "raman_active": true, "kinetic_energy": "H 81%, N 15%", "motion": "bends C₄H₄N₂ groups"}, {"frequency_cm-1": 1370, "symmetry": "Ag", "relative_intensity": null, "raman_active": true, "kinetic_energy": "H 81%, N 16%", "motion": "bends C₄H₄N₂ groups"}, {"frequency_cm-1": 1445, "symmetry": "Au (∥ b)", "relative_intensity": 5, "raman_active": false, "kinetic_energy": "H 47%, C 39%"}, {"frequency_cm-1": 1447, "symmetry": "Bu (⊥ b)", "relative_intensity": 100, "raman_active": false, "kinetic_energy": "H 47%, C 38%"}, {"frequency_cm-1": 1513, "symmetry": "Au (∥ b)", "relative_intensity": 0, "raman_active": false, "kinetic_energy": "H 47%, C 43%"}, {"frequency_cm-1": 1518, "symmetry": "Bu (⊥ b)", "relative_intensity": 1, "raman_active": false, "kinetic_energy": "H 47%, C 43%"}, {"frequency_cm-1": 1552, "symmetry": "Bg", "relative_intensity": null, "raman_active": true, "kinetic_energy": "C 51%, N 43%", "motion": "stretches C–N antisymmetrically"}, {"frequency_cm-1": 1554, "symmetry": "Ag", "relative_intensity": null, "raman_active": true, "kinetic_energy": "C 51%, N 43%", "motion": "stretches C–N antisymmetrically"}, {"frequency_cm-1": 1646, "symmetry": "Bg", "relative_intensity": null, "raman_active": true, "kinetic_energy": "C 76%"}, {"frequency_cm-1": 1648, "symmetry": "Ag", "relative_intensity": null, "raman_active": true, "kinetic_energy": "C 76%"}, {"frequency_cm-1": 3164, "symmetry": "Au (∥ b)", "relative_intensity": 7, "raman_active": false, "kinetic_energy": "H 91%", "motion": "stretches C–H"}, {"frequency_cm-1": 3164, "symmetry": "Bg", "relative_intensity": null, "raman_active": true, "kinetic_energy": "H 92%", "motion": "stretches C–H"}, {"frequency_cm-1": 3168, "symmetry": "Ag", "relative_intensity": null, "raman_active": true, "kinetic_energy": "H 92%", "motion": "stretches C–H"}, {"frequency_cm-1": 3168, "symmetry": "Bu (⊥ b)", "relative_intensity": 17, "raman_active": false, "kinetic_energy": "H 91%", "motion": "stretches C–H"}, {"frequency_cm-1": 3183, "symmetry": "Au (∥ b)", "relative_intensity": 8, "raman_active": false, "kinetic_energy": "H 91%", "motion": "stretches C–H"}, {"frequency_cm-1": 3183, "symmetry": "Bu (⊥ b)", "relative_intensity": 8, "raman_active": false, "kinetic_energy": "H 91%", "motion": "stretches C–H"}, {"frequency_cm-1": 3185, "symmetry": "Bg", "relative_intensity": null, "raman_active": true, "kinetic_energy": "H 91%", "motion": "stretches C–H"}, {"frequency_cm-1": 3185, "symmetry": "Ag", "relative_intensity": null, "raman_active": true, "kinetic_energy": "H 91%", "motion": "stretches C–H"}]}, "ground_state": {"method": "r²SCAN+rVV10", "program": "dft", "energy_above_hull_meV_per_atom": 201, "magnetic_order": "none"}, "notes_on_the_results": {"notes": ["The Born charges, as means over directions and each element's atoms, are 1.89 for Zn, 0.11 for C, −0.62 for N, 0.18 for H and −0.91 for I. A line's dipole needn't follow from the mean Born charges, since their principal values run from −0.35 to 0.38 for C, from −1.04 to −0.12 for N and from −1.44 to −0.61 for I."]}, "run_times": {"this_property": ["r²SCAN+rVV10 finite-difference Γ-point phonons with their ground state (26 atoms, 40 k-points): 6.8 min on 16 vCPUs (Intel Xeon).", "r²SCAN DFPT permittivity and Born charges with their ground state (26 atoms, 40 k-points, further k-points of its own for the field's response): 17 s on 16 vCPUs (AMD EPYC).", "Together these used 1.9 vCPU-hours."]}}